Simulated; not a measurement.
{"formula": "Zr2Ti2In3", "space_group": "Cmmm", "property": "altermagnetism and spin splitting", "method": {"name": "r²SCAN", "program": "dft", "known_error": "Its classing of a given order agreed with a second analysis for all 137 antiferromagnets in our tests, so it is as sure as the calculated order and structure."}, "notes": ["The remaining notes are on the crystal's structure and ground state.", "r²SCAN can give a metal moments that are too large, or that the real one lacks, and can choose the wrong order."], "structure": {"cell": {"a": 4.595, "b": 20.77, "c": 3.03}, "sites": [["Zr", "4i", 0, 0.0737, 0], ["Ti", "4i", 0, 0.214, 0], ["In", "2c", 0.5, 0, 0.5], ["In", "4j", 0, 0.3445, 0.5]], "relaxed_in": "r²SCAN", "starting_structure": "a calculated one from the Alexandria database"}, "values": {"is_altermagnet": false, "largest_spin_moment_within_a_sphere_μB": 1.12}, "ground_state": {"method": "r²SCAN", "program": "dft", "energy_above_hull_meV_per_atom": 52, "magnetic_order": "antiferromagnetic"}, "notes_on_the_results": {"notes": ["In the calculated order, spins are parallel out to 7.68 Å, and opposed in all of the Ti–Ti pairs at 8.89 Å and in none at 9.09 Å. The real crystal's pattern can be another.", "It isn't an altermagnet, since a translation takes one spin's atoms to the other's, which makes the two spins' bands the same at every k-point. None of the orders that were searched is one."]}}